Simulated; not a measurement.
{"formula": "Mg3NiPd2", "space_group": "P-3m1", "property": "orbital make-up of the electronic states", "method": {"name": "r²SCAN, with Löwdin's projections of the states", "program": "our DFT code", "known_error": "In our tests on 61 crystals, our DFT code and VASP agreed within 0.05 eV on a centre and 1 point on a share nine times in ten, but another choice of orbitals often changes a share by 10 to 60% of itself, and typically moves a centre by 0.1 eV, or by 0.3 for an early metal's d and 0.7 for a metal's p."}, "notes": ["Our DFT code projects the states on free atoms' orbitals, made orthogonal by Löwdin's method, and our own script averages over energy, so counts and shares are approximate."], "caution": "Some of these results are doubtful; see the notes after them.", "values": {"filled_shells": null, "shares_at_the_fermi_level_percent": null}, "structure": {"cell": {"a": 4.402, "c": 10.78}, "sites": [["Mg", "2c", 0, 0, 0.2461], ["Mg", "2d", "1/3", "2/3", 0.0822], ["Mg", "2d", "1/3", "2/3", 0.5866], ["Ni", "2d", "1/3", "2/3", 0.8342], ["Pd", "1a", 0, 0, 0], ["Pd", "1b", 0, 0, 0.5], ["Pd", "2d", "1/3", "2/3", 0.3303]], "relaxed_in": "r²SCAN", "starting_structure": "a calculated one from the Alexandria database"}, "ground_state": {"method": "r²SCAN", "program": "our DFT code", "energy_above_hull_meV_per_atom": 40, "magnetic_order": "ferromagnetic", "kind_of_order_is_decided_in_this_method": false}, "notes_on_the_results": {"notes": ["A run for this analysis departs from the ground state's: a moment differs by 0.20 μB. So one of the two isn't converged, or they are in different states. For that reason its figures, which follow, don't count as the crystal's values. Filled states per atom, of the shells that this analysis covers, with their centre, and in brackets their mean energies around the 10% and the 90% mark: Ni 3d, 9.1 electrons at −1.45 eV (−2.46 to −0.97); Pd 4d, 9.7 electrons at −3.40 eV (−4.47 to −2.19). Energies are from the Fermi level, and states are counted down to −12 eV. A shell may have gaps between its marks, and a little weight in a distant band can pull either one far out.", "A run for this analysis departs from the ground state's: a moment differs by 0.20 μB. So one of the two isn't converged, or they are in different states. For that reason its figures, which follow, don't count as the crystal's values. States at the Fermi level, per eV and per atom of each element: Ni 3d 0.754 and Pd 4d 0.220. So the states there are 28% Ni 3d, 16% Pd 4d and 56% in other orbitals. All the states, of both spins, per eV and atom: 0.450 at the Fermi level. Below it they average 0.443 over 0.3 eV and 0.920 over 1.5 eV, and above it 0.443 and 0.340. Within 1.5 eV of the Fermi level, and averaged over about 0.1 eV, that density is highest (3.13) at −1.35 eV, and stays above half of that from −1.63 to −1.23 eV, which reaches beyond those 1.5 eV. It is lowest (0.18) at −0.40 eV.", "The remaining notes are on the crystal's structure and ground state.", "The magnetic order is undecided, since the lowest states are too close to rank with confidence. DFT often gives a metal weak moments that the real one lacks, so this one's may not be real."]}, "run_times": {"this_property": ["Our DFT code, r²SCAN single point with density of states, 4 runs (12 atoms, 1,734-point k-mesh for the density of states, spin-polarised): from 42 s (324 k-points) to 5.6 min (980 k-points) on 16 vCPUs, summing to 11 min."]}}